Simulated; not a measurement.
{"formula": "Dy2O3", "space_group": "Ia-3", "property": "relaxed structure and ground state", "method": {"name": "rVV10", "program": "VASP 6.6.1", "in_general": "The crystal is relaxed with density functional theory in VASP, a plane-wave PAW code, using rVV10, a nonlocal van der Waals functional, with spin. DFT starts from a learned potential's guess (PET-MAD or PET-OMat) where that lies near the starting structure, and from the starting structure too where the guess goes far. A few collinear magnetic orders are tried wherever a moment survives, and the relaxation keeps the starting symmetry unless such an order lowers it. All this is at 0 K, for perfectly ordered crystals, without zero-point energy, spin–orbit coupling or a Hubbard U. VASP gives the energies, forces and stresses, and our own optimiser moves the atoms and the cell, with the stress corrected for the finite cutoff.", "caveats": ["Holding 4f in the core can leave false steps in formation energy against La and Lu, which keep it in the valence. We haven't measured them in rVV10. A frozen 4f shell overstates the lanthanides' contraction. In our r²SCAN tests against measured cells, insulators' volumes were typically 2% too large with Pr or Nd and 1 to 2% too small with Dy to Tm, against 0.5% too large with Y, La or Lu.", "Our PAW files hold the 4f electrons of Dy in the core, as those of a trivalent ion, so its 4f moments and levels are left out unless a method treats that shell by name."]}, "notes": ["Dy is calculated as trivalent, with its 4f electrons held in the core, so their moment and levels are left out.", "Holding 4f in the core can leave false steps in formation energy against La and Lu, which keep it in the valence. We haven't measured them in rVV10. A frozen 4f shell overstates the lanthanides' contraction. In our r²SCAN tests against measured cells, insulators' volumes were typically 2% too large with Pr or Nd and 1 to 2% too small with Dy to Tm, against 0.5% too large with Y, La or Lu."], "values": {"volume_Å3_per_atom": 15.4, "density_g_per_cm3": 8.04, "formation_energy_eV_per_atom": -3.771, "band_gap_eV": 3.61, "least_direct_gap_eV": 3.63, "magnetic_order_without_4f_moments": "none"}, "structure": {"cell": {"a": 10.72}, "sites": [["Dy", "8a", 0, 0, 0], ["Dy", "24d", 0.2815, 0, 0.25], ["O", "48e", 0.0984, 0.1415, 0.6293]], "relaxed_in": "rVV10", "starting_structure": "a calculated one from the Materials Project", "before_relaxation": {"space_group": "Ia-3", "cell": {"a": 10.665}, "sites": [["Dy", "8a", 0, 0, 0], ["Dy", "24d", 0.2821, 0, 0.25], ["O", "48e", 0.0989, 0.1411, 0.6293]]}}, "notes_on_the_results": {"notes": ["Relaxed Dy₂O₃: space group Ia-3, 40 atoms in the primitive cell, 15.40 Å³ per atom, 8.04 g/cm³", "Neighbours: Dy1 has 6 O at 2.31 Å [DyO₆ octahedron, angles 80 to 100°]. Dy2 has 6 O (2 at 2.26, 2 at 2.29 and 2 at 2.37 Å). O has 4 Dy at 2.26 to 2.37 Å. The shortest Dy–Dy distance is 3.56 Å.", "Formation energy: −3.771 eV per atom, from hcp Dy (space group P6_3/mmc) and O₂ molecules.", "Magnetism: no moments survive from a start with parallel spins. Dy's 4f moment is left out, since its 4f electrons are held in the core.", "Band gap (rVV10): 3.61 eV, indirect, from a point near k = (0.5, 0, 0) to Γ. At their nearest, the two edges' k-points lie 0.29 Å⁻¹ apart. The least direct gap is 3.63 eV, at Γ. Here k is in the reciprocal axes of the conventional cell."]}, "run_times": {"this_calculation": ["The learned potential PET-OMat, first guess at the structure, which DFT may not use (40 atoms): 10 s on 4 vCPUs (Intel Xeon).", "VASP, rVV10 single point, 2 runs (40 atoms): 2.2 min (2×2×2 k-mesh, spin-polarised, light settings) and 3.3 min (32 k-points) on 32 vCPUs (Intel Xeon).", "The learned potential PET-OMat, finite-difference Hessian to precondition DFT's relaxation (40 atoms): 9 s on 4 vCPUs (Intel Xeon).", "VASP, rVV10 relaxation (40 atoms, 2×2×2 k-mesh, 3 steps): 5.3 min on 32 vCPUs (Intel Xeon).", "VASP, rVV10 single point with band energies (40 atoms, 3×3×3 k-mesh, bands at 38 k-points): 7.3 min on 32 vCPUs (Intel Xeon).", "Together these used 9.6 vCPU-hours."]}}